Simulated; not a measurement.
{"formula": "Lu5In3", "space_group": "P6_3/mcm", "property": "relaxed structure and ground state", "method": {"name": "optB88-vdW", "program": "VASP 6.6.1", "in_general": "The crystal is relaxed with density functional theory in VASP, a plane-wave PAW code, using optB88-vdW, a nonlocal van der Waals functional, with spin. DFT starts from a learned potential's guess (PET-MAD or PET-OMat) where that lies near the starting structure, and from the starting structure too where the guess goes far. A few collinear magnetic orders are tried wherever a moment survives, and the relaxation keeps the starting symmetry unless such an order lowers it. All this is at 0 K, for perfectly ordered crystals, without zero-point energy, spin–orbit coupling or a Hubbard U. VASP gives the energies, forces and stresses, and our own optimiser moves the atoms and the cell, with the stress corrected for the finite cutoff."}, "structure": {"cell": {"a": 8.821, "c": 6.336}, "sites": [["Lu", "4d", "1/3", "2/3", 0], ["Lu", "6g", 0.2332, 0, 0.25], ["In", "6g", 0.5986, 0, 0.25]], "relaxed_in": "optB88-vdW", "starting_structure": "a calculated one from the Materials Project", "before_relaxation": {"space_group": "P6_3/mcm", "cell": {"a": 8.863, "c": 6.501}, "sites": [["Lu", "4d", "1/3", "2/3", 0], ["Lu", "6g", 0.2491, 0, 0.25], ["In", "6g", 0.6073, 0, 0.25]]}}, "values": {"volume_Å3_per_atom": 26.68, "density_g_per_cm3": 9.48, "formation_energy_eV_per_atom": -0.332, "band_gap_eV": 0.0, "magnetic_order": "none"}, "notes_on_the_results": {"notes": ["Relaxed Lu₅In₃: space group P6_3/mcm, 16 atoms in the primitive cell, 26.68 Å³ per atom, 9.48 g/cm³", "Neighbours: Lu1 has 6 In at 3.12 Å and 8 Lu (2 at 3.17 and 6 at 3.81 Å). Lu2 has 5 In (2 at 3.08, 1 at 3.22 and 2 at 3.50 Å) and 10 Lu (2 at 3.56, 4 at 3.78 and 4 at 3.81 Å). In has 9 Lu at 3.08 to 3.50 Å and 2 In at 3.61 Å.", "Formation energy: −0.332 eV per atom, from hcp Lu (space group P6_3/mmc) and tetragonal In (space group I4/mmm).", "Magnetism: no moments. No lower state came from starting with parallel or opposed spins.", "Band gap (optB88-vdW): none, so it is a metal. The density of states at the Fermi level, averaged over about 0.1 eV, is 1.16 per eV per atom."]}, "run_times": {"this_calculation": ["VASP, optB88-vdW single point, 10 runs (16 atoms): from 1.9 min (12 k-points, spin-polarised, light settings) to 7.2 min (80 k-points, spin-polarised, light settings) on 32 vCPUs (AMD EPYC), summing to 44 min.", "The learned potential PET-OMat, finite-difference Hessian to precondition DFT's relaxation (16 atoms): 8 s on 4 vCPUs (AMD EPYC).", "VASP, optB88-vdW relaxation (16 atoms, 80 k-points, 5 steps): 11 min on 32 vCPUs (Intel Xeon).", "VASP, optB88-vdW single point with band energies (16 atoms, 150 k-points, bands at 47 k-points): 10 min on 32 vCPUs (Intel Xeon).", "Together these used 35 vCPU-hours."]}}